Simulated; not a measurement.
{"formula": "CuAuGa2S4", "space_group": "I-4", "property": "relaxed structure and formation energy", "method": {"name": "r²SCAN", "program": "dft", "known_error": "On compounds other than oxides and halides in our tests, it missed measured formation enthalpies by 0.06 eV per atom and volumes by 1.6% on average. Its competing phases and elements may have used any of our builds. Put on one zero, their energies agreed within 0.13 meV per atom in nine of ten, but about one magnetic run in fifty ended in another state."}, "notes": ["A learned potential took the relaxation's first steps, and DFT finished it. No distortion of lower symmetry was looked for, except any that an order of spins or orbitals brings, so the crystal may be unstable against one.", "The values with spin–orbit coupling rest on a further run, with no atom moved. All the others leave it out.", "The hull is built from a list of measured and predicted phases of these elements, in the same method. Most of those were relaxed by a learned potential and then loosely by DFT, which in a few left the potential's cell as it was.", "In our tests the cohesive energies of 22 transition metals missed by 0.4 eV per atom on average, and a compound carries its elements' errors in proportion.", "A label such as Ga1 counts that element's sites, in the structure's order.", "The formation energy is relative to fcc Cu, fcc Au, α-Ga and orthorhombic S₈.", "Our list of phases has no other structure of this formula, so none was compared.", "r²SCAN puts Cu's and Ag's filled d levels too high, so such a compound's gap is typically 0.6 to 1.1 eV too narrow, and can close."], "values": {"formation_energy_eV_per_atom": -0.573, "energy_above_hull_meV_per_atom": 60, "cohesive_energy_eV_per_atom": 3.67, "band_gap_eV": 0.81, "gap_is_direct": true, "least_direct_gap_eV": 0.81, "density_g_per_cm3": 5.53, "volume_Å3_per_atom": 19.83, "magnetic_order": "none", "formation_energy_with_spin_orbit_eV_per_atom": -0.569, "band_gap_with_spin_orbit_eV": 0.77, "least_direct_gap_with_spin_orbit_eV": 0.77, "dimensions_of_bonding": 3, "is_polar": false, "nearest_neighbours_Å": {"Ga–S": 2.29, "Cu–S": 2.31, "Au–S": 2.49}, "neighbours": {"Cu": "4 S at 2.31 Å [CuS₄ tetrahedron, angles 107 to 114°]", "Au": "4 S at 2.49 Å [AuS₄ tetrahedron]", "Ga1": "4 S at 2.30 Å [GaS₄ tetrahedron, angles 107 to 114°]", "Ga2": "4 S at 2.29 Å [GaS₄ tetrahedron, angles 105 to 112°]", "S": "2 Ga at 2.29 and 2.30 Å, 1 Cu at 2.31 Å and 1 Au at 2.49 Å"}, "shortest_distances_of_other_pairs_Å": {"Cu–Au": 3.81, "Cu–Ga": 3.81, "Au–Ga": 3.81, "Ga–Ga": 3.81}, "lowest_mixture_of_other_formulas": [{"formula": "CuGa5S8", "space_group": "C2", "share_of_atoms": 0.438, "formation_energy_eV_per_atom": -0.787, "structure_is_by_analogy": true}, {"formula": "CuGaS2", "space_group": "I-42d", "share_of_atoms": 0.375, "formation_energy_eV_per_atom": -0.712, "structure_is_from": "the Materials Project"}, {"formula": "Au2S", "space_group": "Pn-3m", "share_of_atoms": 0.188, "formation_energy_eV_per_atom": -0.112, "structure_is_from": "the Materials Project"}], "energy_above_that_mixture_meV_per_atom": 60}, "structure": {"cell": {"a": 5.471, "c": 10.604}, "sites": [["Cu", "2a", 0, 0, 0], ["Au", "2c", 0, 0.5, 0.25], ["Ga", "2b", 0, 0, 0.5], ["Ga", "2d", 0, 0.5, 0.75], ["S", "8g", 0.2348, 0.2662, 0.882]], "relaxed_in": "r²SCAN", "before_relaxation": {"source": "a calculated one from the Open Quantum Materials Database", "space_group": "I-4", "cell": {"a": 5.489, "c": 10.789}, "sites": [["Cu", "2a", 0, 0, 0], ["Au", "2c", 0, 0.5, 0.25], ["Ga", "2b", 0, 0, 0.5], ["Ga", "2d", 0, 0.5, 0.75], ["S", "8g", 0.2347, 0.2639, 0.8818]]}}, "notes_on_the_results": {"notes": ["Through its 4 S, Cu shares corners with 4 Au and 8 Ga. Through its 4 S, Au shares corners with 4 Cu and 8 Ga. Through its 4 S, each Ga shares corners with 4 Cu, 4 Au and 4 Ga (Ga–S–Ga 112°).", "No moments survive from a start with parallel spins.", "The band gap is direct, at Γ."]}, "run_times": {"relaxation_and_ground_state": ["The learned potential PET-MAD, first guess at the structure, which DFT may not use (8 atoms): 13 s on 4 vCPUs (Intel Xeon).", "r²SCAN single point, 4 runs (8 atoms): from 9 s (75 k-points) to 15 s (256 k-points) on 4 vCPUs (AMD EPYC), summing to 52 s.", "r²SCAN relaxation (8 atoms, 128 k-points, 4 steps): 22 s on 4 vCPUs (AMD EPYC).", "r²SCAN single point with band energies, 2 runs (8 atoms, 128 k-points): 16 s (bands at 3 k-points) and 31 s (bands at 126 k-points) on 4 vCPUs (AMD EPYC).", "r²SCAN+SOC single point with band energies (8 atoms, 75 k-points, bands at 9 k-points): 22 s on 4 vCPUs (AMD EPYC).", "Together these used 10 vCPU-minutes."]}}